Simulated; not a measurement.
{"formula": "HgCd3Cl8", "space_group": "R-3m", "property": "point defect", "of": {"defect": "Mn on Cd's site"}, "method": {"name": "r²SCAN+rVV10 supercell at one k-point, searched from several starting structures in PBEsol, corrected for its size, and set against HSE06's band edges", "program": "VASP 6.6.1, with our DFT code for the band edges and the permittivity, and pydefect 0.10.1 for the correction", "known_error": "Twenty-nine levels of Ti to Cu, nearly all in tetrahedral semiconductors, were 0.2 eV from measured ones on average, but both in gaps of over 3.5 eV were 0.8 too high; formation energies were 0.5 eV off for Schottky and Frenkel pairs, nearly all in halides, and a like calculation of neutral oxygen vacancies was 0.8 eV off."}, "notes": ["Charges from +3 to −3 were calculated, in a supercell of 48 atoms whose images lie 10.6 Å apart. There, at one mean-value k-point, away from Γ, VASP relaxed 46 defect structures with PBEsol, and then, with r²SCAN+rVV10, the best at each charge that the defect held. A relaxation stops, often at its first step in the second functional, once it is predicted to gain under 4 meV more in the first or 8 meV in the second, and that gain is counted. One that runs out of steps may have up to 50 meV left. The size correction (after Kumagai and Oba) uses a static permittivity of 4.0 to 8.5 by axis.", "The remaining notes are on the crystal's structure and ground state.", "The gap of a halide in r²SCAN+rVV10 is typically 25 to 35% too narrow, by our tests."], "caution": "Some of these results are doubtful; see the notes after them.", "structure": {"cell": {"a": 7.7, "c": 17.432}, "sites": [["Hg", "3a", 0, 0, 0], ["Cd", "9e", 0.5, 0, 0], ["Cl", "6c", 0, 0, 0.2511], ["Cl", "18h", 0.1641, 0.8359, 0.5838]], "relaxed_in": "r²SCAN+rVV10", "starting_structure": "a calculated one from the Alexandria database"}, "values": {"host_band_gap_eV": 3.78, "stable_charges": [2, 1, 0, -2], "transition_levels": [{"charges": "+2/+1", "above_valence_band_eV": 0.36, "below_conduction_band_eV": 3.42}, {"charges": "+1/0", "above_valence_band_eV": 1.16, "below_conduction_band_eV": 2.62}, {"charges": "0/-2", "above_valence_band_eV": null, "below_conduction_band_eV": null}], "formation_energy_with_fermi_level_at_valence_band_top_eV": {"+2": -1.51, "+1": -1.15, "0": 0.0, "-2": 7.16, "-3": null}, "formation_energy_with_fermi_level_in_mid_gap_eV": 0.0, "growth_for_these_energies": {"chemical_potentials_from_elements_at_0_K_eV": {"Mn": -2.89, "Cd": -2.17}, "in_equilibrium_with": ["the phases into which the crystal would decompose, in its place", "solid CdCl₂ from the Materials Project", "solid HgCl₂ from the Materials Project", "solid HgCl from the Materials Project", "solid MnCl₂ from the Materials Project"]}, "unpaired_electrons": {"+2": 3, "+1": 4, "0": 5, "-2": 5}, "capture_of_a_carrier": {"charge_before": 1, "captures": "electron", "zero_phonon_line_eV": 2.62, "relaxation_energy_eV": null, "mean_phonon_energy_meV": null, "huang_rhys_factor": null, "classical_barrier_to_nonradiative_capture_eV": null, "emission_peak_if_radiative_eV": null, "emission_width_at_300_K_eV": null}}, "ground_state": {"method": "r²SCAN+rVV10", "program": "our DFT code", "energy_above_hull_meV_per_atom": 8, "magnetic_order": "none"}, "notes_on_the_results": {"notes": ["Aligned by the mean electrostatic potential, HSE06's valence-band top lies 0.55 eV below r²SCAN+rVV10's, and its conduction-band bottom 0.35 eV above r²SCAN+rVV10's, whose gap is 2.88 eV with the supercell's settings. These values leave out spin–orbit coupling, which narrows the ground state's gap by 0.04 eV. Unless it is said below, a deep level stays put while those edges move, so its depth changes by that edge's shift.", "At a charge of +2, with three unpaired electrons and 91% of the atoms' spin on one Mn, it has 6 Cl at 2.29 Å, where Cd had 6 Cl at 2.64 Å. At a charge of +1, with four unpaired electrons and 93% of the atoms' spin on one Mn, it has 6 Cl at 2.31 to 2.62 Å, where Cd had 6 Cl at 2.64 Å. At a charge of 0, with five unpaired electrons and 96% of the atoms' spin on one Mn, it has 6 Cl at 2.54 Å, where Cd had 6 Cl at 2.64 Å. At a charge of −2, with five unpaired electrons and 96% of the atoms' spin on one Mn, it has 6 Cl at 2.54 to 2.58 Å, where Cd had 6 Cl at 2.64 Å.", "By these energies the crystal can't form from Cl₂ at 1000 K and 1 bar (−1.20 eV for Cl), so, of the growths that its competing phases allow, the one that needs the least of that gas is taken, whether or not it is the best. These energies put the crystal 8 meV per atom above its competing phases of other formulas, which is within the functional's error, so it is taken as level with them, which narrows the chemical potentials' range or fixes them.", "At a charge of +1 the defect can capture an electron from the conduction-band bottom, which frees 2.62 eV. The energy that the atoms then give to phonons is too sensitive to the small forces that were left on the initial structure, so it isn't given, and nor is what follows from it. Any error in HSE06's gap passes into these energies. Transitions within Mn's own d or f shells weren't calculated. The electron is taken from its band's edge, though by this method it first traps itself in this crystal, by 0.49 eV, which would lower the zero-phonon line by as much.", "At a charge of +1 at least one starting structure didn't settle, or rearranged the whole cell, and is left out. Where Mn has a partly filled d or f shell, its levels are less sure, since r²SCAN misplaces such a shell. That near the conduction-band bottom, and at so high a charge, (0/−2) may not lie in the gap at all, given the error of the correction for the cell's size.", "These numbers aren't settled, and are only for information. With the Fermi level at the valence-band top, the formation energy came out at 4.17 eV at a charge of −1.", "With the Fermi level at the valence-band top, the formation energy is 1.42 eV at a charge of +3. By these runs that charge is never stable, and in a larger cell the defect may not keep it.", "Elemental Mn is taken as antiferromagnetic, body-centred cubic δ-Mn. That came out below α-Mn, the real form at room temperature, in the collinear magnetic orders that we calculated. With the Fermi level less than 1.15 eV above the valence-band top, or near enough to the conduction-band bottom, its energy may be below zero, and if so it would form until it had pushed the Fermi level back.", "At a charge of −3, where it isn't stable, the last carriers may be the band's own, which only so small a cell holds near the defect. The level (+2/+1) lies inside r²SCAN's own valence band, and would leave the gap if it moved with that edge to HSE06's. The level (0/−2) lies inside r²SCAN's own conduction band, and would leave the gap if it moved with that edge to HSE06's. By this method, the last hole at a charge of +2 is bound hardly more deeply, if at all, than one that traps itself in the perfect crystal, which gains 0.43 eV with its self-interaction avoided. So it may belong or pass to the host, and that charge may not be stable. By this method, the last electron at a charge of −2 is bound hardly more deeply, if at all, than one that traps itself in the perfect crystal, which gains 0.49 eV with its self-interaction avoided. So it may belong or pass to the host, and that charge may not be stable. Only the nearest neighbours are listed, so longer bonds may be left out. HSE06 often makes so wide a gap too narrow, by a few tenths of an eV or, in the widest, by over 2 eV, so levels may lie further from one edge or both than is given, and one just inside the true gap may be missed. The edges' error also passes into the formation energies of charged states, and of those with a shallow or localised carrier.", "At one or more charges, the potentials at the distant atoms, on which the correction for the supercell's size is aligned, disagree among themselves. So that correction is unusually uncertain there, and the values that it's likeliest to spoil aren't given."]}, "run_times": {"this_property": ["Our DFT code, r²SCAN single point, 2 runs (12 atoms): 9 s (50 k-points) and 17 s (5×5×5 k-mesh) on 4 vCPUs (Intel Xeon).", "Our DFT code, r²SCAN single point with band energies, 3 runs (12 atoms): from 5 s (50 k-points, bands at 4 k-points) to 10 s (50 k-points, bands at 49 k-points) on 4 vCPUs, summing to 23 s.", "Our DFT code, HSE06 single point with band energies (12 atoms, 50 k-points, bands at 1 k-point): 35 s on 16 vCPUs (AMD EPYC).", "Our DFT code, r²SCAN DFPT Γ-point phonons, permittivity and Born charges with their ground state (12 atoms, 4×4×4 k-mesh, further k-points of its own for the field's response): 29 s on 16 vCPUs (AMD EPYC).", "pydefect, finite-size charge corrections, 44 runs: 2 to 5 s each on 4 vCPUs, summing to 1.8 min.", "Its runs, timed or not, include those on the perfect crystal, and any on an element, but not those behind its hull of competing phases."]}}